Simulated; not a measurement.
{"formula": "Zr2Fe3Al", "space_group": "P6_3/mmc", "property": "plasma frequency and Fermi velocity", "method": {"name": "r²SCAN", "program": "The DFT code and BoltzTraP2 26.3.1", "known_error": "In our tests on 28 metals, its plasma frequencies missed the measured ones by 13% in the median and were mostly too high, most of all in the magnets Fe and FeSn, at 1.7 and 2.6 times the measured."}, "notes": ["BoltzTraP2 interpolated the bands from 507 irreducible k-points. The sums over the Fermi surface are at 300 K, without spin–orbit coupling. The plasma frequency is Drude's, unscreened. All electrons are taken to have one mean free path λ, which isn't calculated. Correlations that make electrons heavier are left out.", "These are the figures of the magnetic order that is given, and can change much with that order.", "The remaining notes are on the crystal's structure and ground state.", "r²SCAN can give a metal moments that are too large, or that the real one lacks, and can choose the wrong order."], "caution": "The crystal's structure or ground state is in some doubt; see the notes after the results.", "structure": {"cell": {"a": 5.054, "c": 8.291}, "sites": [["Zr", "4f", "1/3", "2/3", 0.0638], ["Fe", "6h", 0.8288, 0.6576, 0.25], ["Al", "2a", 0, 0, 0]], "relaxed_in": "r²SCAN", "starting_structure": "a calculated one from the Materials Project"}, "values": {"plasma_frequency_eV": 1.79, "rms_fermi_velocity_1e5_m_per_s": 1.81, "resistivity_times_mean_free_path_1e-16_ohm_m2": 29.9, "lowest_plasma_frequency_eV": 1.47, "highest_plasma_frequency_eV": 1.93, "resistivity_times_mean_free_path_along_best_axis_1e-16_ohm_m2": 25.7, "resistivity_times_mean_free_path_along_worst_axis_1e-16_ohm_m2": 44.2}, "ground_state": {"method": "r²SCAN", "program": "dft", "energy_above_hull_meV_per_atom": 0, "magnetic_order": "antiferromagnetic"}, "notes_on_the_results": {"notes": ["The plasma frequency is 1.93 eV in the ab plane and 1.47 along c, with a root mean square of 1.79. On their own k-mesh, these sums have 0.57 states per eV and atom at the Fermi level.", "The resistivity times λ is 25.7 × 10⁻¹⁶ Ω m² in the ab plane and 44.2 along c, with a harmonic mean of 29.9.", "The remaining notes are on the crystal's structure and ground state.", "Learned potentials relaxed some other structures of this formula and put them higher, and DFT didn't calculate them, so one may still be lower.", "In its magnetic order, a distortion shifts atoms by up to 0.02 Å, which is averaged out in the structure that is given."]}, "run_times": {"this_property": ["r²SCAN single point with band energies, 11 runs (24 atoms, 300 k-points, spin-polarised): from 48 s (bands at 77 k-points) to 92 s (bands at 160 k-points) on 16 vCPUs, summing to 13 min.", "BoltzTraP2, band interpolation and Boltzmann transport, 4 runs (24 atoms, 24 bands): from 5 s (27 irreducible k-points) to 9 s (507 irreducible k-points) on 4 vCPUs (AMD EPYC), summing to 25 s.", "Together these used 3.5 vCPU-hours."]}}